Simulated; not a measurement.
{"formula": "ZrNiAuAl", "space_group": "P6_3mc", "property": "magnetic ground state among collinear orders", "method": {"name": "r²SCAN", "program": "dft", "known_error": "On metals of V to Ni other than oxides and halides in our tests, it told rightly whether a magnet has a net moment or is an antiferromagnet in 82 of 96, made strong magnets' net moments 14% too large on average, and gave moments to 13 of 22 that have no magnetic order. Its competing phases and elements may have used any of our builds. Put on one zero, their energies agreed within 0.13 meV per atom in nine of ten, but about one magnetic run in fifty ended in another state."}, "notes": ["The moments are spins alone, and a site's is that within a sphere whose radius is about 0.4 of its atom's shortest bond.", "The values with spin–orbit coupling rest on a further run, with no atom moved and the spins started along c. All the others leave it out.", "The polarisation is averaged over about 0.1 eV.", "Moments that are too large can reverse the polarisation's sign, as they do in iron.", "In our tests r²SCAN made most magnetic metals' net moments too large, a few by over half. A weak moment can be several times too large, and even a large one may not be real."], "caution": "Some of these results are doubtful; see the notes after them.", "values": {"magnetic_order": "ferromagnetic", "kind_of_order_is_decided_in_this_method": false, "net_moment_μB_per_formula_unit": 0.22, "magnetisation_T": 0.039, "site_moments_μB": {"Ni": 0.14}, "spin_polarisation_at_fermi_level_percent": 40, "with_spin_orbit": {"sizes_of_spin_moments_μB": {"Ni": 0.16}, "net_spin_moment_μB_per_formula_unit": 0.25}, "without_it_on_the_same_k_points": {"sizes_of_spin_moments_μB": {"Ni": 0.16}, "net_spin_moment_μB_per_formula_unit": 0.26}, "list_of_orders": [{"order": "parallel spins", "energy_meV_per_magnetic_atom": 0}, {"order": "no moments", "energy_meV_per_magnetic_atom": 3.4}]}, "structure": {"cell": {"a": 4.255, "c": 8.377}, "sites": [["Zr", "2b", "1/3", "2/3", 0], ["Ni", "2b", "1/3", "2/3", 0.3355], ["Au", "2b", "1/3", "2/3", 0.6654], ["Al", "2a", 0, 0, 0.2754]], "relaxed_in": "r²SCAN", "starting_structure": "a calculated one from the Open Quantum Materials Database"}, "ground_state": {"method": "r²SCAN", "program": "dft", "energy_above_hull_meV_per_atom": 35}, "notes_on_the_results": {"notes": ["By their coarse meshes of k-points, the list's energies can be several meV off.", "The magnetic order is undecided, since the lowest states are too close to rank with confidence. The values are for one of them. DFT often gives a metal weak moments that the real one lacks, so this one's may not be real.", "This is the lowest state found from six collinear starts. The list's distances and energies, per Ni, are from rougher runs with fewer k-points, on the structure relaxed from parallel spins. With the full k-points, and relaxed only where that promised a gain, the best other state lies 3.4 meV per Ni higher."]}}